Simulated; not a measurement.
{"series": "The resistance of the Σ25 (534)[11-2] symmetric tilt boundary in cubic conductors", "what_changes": "the conductor, and with it any crystal structure and the boundary's lowest form, such as which element lies on its plane", "about": "These values are gathered from the members' own records, and the series may have further members that aren't given here. A pair of members is compared in the methods that have both. The methods disagree on it if two put it in opposite orders, each by more than any stated margin, and it's otherwise too close to tell if one is within that margin. Signs are counted likewise. A percentage is null where the mean size is within the margin. Agreement between methods doesn't show that they're right.", "quantities": [{"quantity": "the specific resistance at 300 K, in fΩ m²", "methods_and_checks": [{"for": ["Cu (fcc)", "Al (fcc)", "Mo (bcc)", "Nb (bcc)", "Rh (fcc)"], "about": "Landauer transmission from plane-wave DFT, in r²SCAN, PBEsol and LAK (the meta-GGA of Lebeda, Aschebrock and Kümmel), across one flat, ordered boundary that r²SCAN relaxed from potentials' proposals. The resistance leaves out the perfect crystals' ballistic one. This method missed its lab check. As a share of what measured polycrystals show for each boundary crossed, which is itself uncertain by up to twofold, the median resistance of clean coincidence boundaries was about 90% in Al, 20% in Cu and 20% in Ni. Against less certain measurements it was about 50% in Au and 80% in Mo. Aluminium's coherent twin resisted 9 times as much as in its one measurement, in each of two programs. Earlier studies by this method missed too, as real boundaries in bulk metals resisted more than the calculated ones."}, {"for": ["CoAl (CsCl type)"], "about": "The resistance leaves out the perfect crystals' ballistic one. We found no usable measurement of the resistance of a boundary or fault in such a compound. On elemental metals' clean boundaries this method missed its lab check, as in earlier studies, since real polycrystals resisted up to several times as much."}, {"for": ["Ir (fcc)", "Ta (bcc)", "W (bcc)"], "about": "Landauer transmission from plane-wave DFT, in r²SCAN, PBEsol, LAK (the meta-GGA of Lebeda, Aschebrock and Kümmel) and PBEsol+SOC (with spin–orbit coupling), across one flat, ordered boundary that r²SCAN relaxed from potentials' proposals. The resistance leaves out the perfect crystals' ballistic one. This method missed its lab check. As a share of what measured polycrystals show for each boundary crossed, which is itself uncertain by up to twofold, the median resistance of clean coincidence boundaries was about 90% in Al, 20% in Cu and 20% in Ni. Against less certain measurements it was about 50% in Au and 80% in Mo. Aluminium's coherent twin resisted 9 times as much as in its one measurement, in each of two programs. Earlier studies by this method missed too, as real boundaries in bulk metals resisted more than the calculated ones."}, {"for": ["IrAl (CsCl type)"], "about": "Landauer transmission from plane-wave DFT, in r²SCAN, PBEsol, LAK (the meta-GGA of Lebeda, Aschebrock and Kümmel) and PBEsol+SOC (with spin–orbit coupling), across one flat, ordered boundary that r²SCAN relaxed from potentials' proposals. The resistance leaves out the perfect crystals' ballistic one. We found no usable measurement of the resistance of a boundary or fault in such a compound. On elemental metals' clean boundaries this method missed its lab check, as in earlier studies, since real polycrystals resisted up to several times as much."}, {"for": ["NiAl (CsCl type)", "RhAl (CsCl type)", "TiN (rock salt)"], "about": "Landauer transmission from plane-wave DFT, in r²SCAN, PBEsol and LAK (the meta-GGA of Lebeda, Aschebrock and Kümmel), across one flat, ordered boundary that r²SCAN relaxed from potentials' proposals. The resistance leaves out the perfect crystals' ballistic one. We found no usable measurement of the resistance of a boundary or fault in such a compound. On elemental metals' clean boundaries this method missed its lab check, as in earlier studies, since real polycrystals resisted up to several times as much."}, {"for": ["RuAl (CsCl type)"], "about": "Landauer transmission from plane-wave DFT, in r²SCAN, PBEsol and LDA, across one flat, ordered boundary that r²SCAN relaxed from potentials' proposals. The resistance leaves out the perfect crystals' ballistic one. We found no usable measurement of the resistance of a boundary or fault in such a compound. On elemental metals' clean boundaries this method missed its lab check, as in earlier studies, since real polycrystals resisted up to several times as much."}, {"for": ["V (bcc)"], "about": "The resistance leaves out the perfect crystals' ballistic one. This method missed its lab check. As a share of what measured polycrystals show for each boundary crossed, which is itself uncertain by up to twofold, the median resistance of clean coincidence boundaries was about 90% in Al, 20% in Cu and 20% in Ni. Against less certain measurements it was about 50% in Au and 80% in Mo. Aluminium's coherent twin resisted 9 times as much as in its one measurement, in each of two programs. Earlier studies by this method missed too, as real boundaries in bulk metals resisted more than the calculated ones."}], "members": [{"member": "Cu (fcc)", "r²SCAN": 0.223, "PBEsol": 0.222, "LAK": 0.23}, {"member": "Al (fcc)", "r²SCAN": 0.376, "PBEsol": 0.323, "LAK": 0.389}, {"member": "CoAl (CsCl type)"}, {"member": "Ir (fcc)", "note": "In PBEsol+SOC: the program didn't reach its target for the k-points. In the transmission's longer slab r²SCAN leaves a force of 0.10 eV/Å on a relaxed atom.", "r²SCAN": 0.587, "PBEsol": 0.57, "LAK": 0.62, "PBEsol+SOC": 0.619}, {"member": "IrAl (CsCl type)", "note": "In r²SCAN, PBEsol, LAK and PBEsol+SOC: a crystal's potential in the slab strays from its bulk's by over 0.15 eV somewhere, so the slab may be too short. In the transmission's longer slab r²SCAN leaves a force of 0.16 eV/Å on a relaxed atom.", "r²SCAN": 8.91, "PBEsol": 7.44, "LAK": 11.8, "PBEsol+SOC": 8.82}, {"member": "Mo (bcc)", "note": "In the transmission's longer slab r²SCAN leaves a force of 0.14 eV/Å on a relaxed atom.", "r²SCAN": 0.777, "PBEsol": 0.747, "LAK": 0.815}, {"member": "Nb (bcc)", "note": "The bicrystal in which it was searched was distorted even in its grains' middles, so thicker grains may have another form. An atom moved by 0.3 Å in the last relaxation, so this form differs from the bicrystal's. In the transmission's longer slab r²SCAN leaves a force of 0.12 eV/Å on a relaxed atom.", "r²SCAN": 0.596, "PBEsol": 0.575, "LAK": 0.62}, {"member": "NiAl (CsCl type)", "r²SCAN": 0.554, "PBEsol": 0.535, "LAK": 0.582}, {"member": "Rh (fcc)", "note": "In the transmission's longer slab r²SCAN leaves a force of 0.10 eV/Å on a relaxed atom.", "r²SCAN": 0.384, "PBEsol": 0.391, "LAK": 0.376}, {"member": "RhAl (CsCl type)", "r²SCAN": 2.97, "PBEsol": 2.84, "LAK": 3.22}, {"member": "RuAl (CsCl type)", "note": "In PBEsol and LDA: the program warned of lost moment.", "r²SCAN": 1.19, "PBEsol": 1.08, "LDA": 1.08}, {"member": "Ta (bcc)", "note": "In the transmission's longer slab r²SCAN leaves a force of 0.10 eV/Å on a relaxed atom.", "r²SCAN": 0.597, "PBEsol": 0.562, "LAK": 0.654, "PBEsol+SOC": 0.575}, {"member": "TiN (rock salt)", "note": "In the transmission's longer slab r²SCAN leaves a force of 0.19 eV/Å on a relaxed atom.", "r²SCAN": 1.1, "PBEsol": 1.05, "LAK": 1.12}, {"member": "V (bcc)"}, {"member": "W (bcc)", "r²SCAN": 1.31, "PBEsol": 1.19, "LAK": 1.54, "PBEsol+SOC": 1.43}]}]}